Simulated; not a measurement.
{"material": "amorphous SiO₂/largely crystalline HfO₂ with an oxide layer of 50% Mg and 50% Sc", "family": "dipole layers between amorphous silica and largely crystalline hafnia", "design": {"dopant": "Sc", "codopant": "Mg", "share": 50}, "added_cations_1e14_per_cm2": {"Mg": 3.63, "Sc": 3.63}, "method": "Learned potentials made this structure. NEP89 quenched the two films, and PET-MAD relaxed them, and then, with every mass set to 25 u, melted the middle of the stack at 5000 K, held it at 3200 K for 4.5 ps, cooled it to 1400 K in 9 ps and then to 100 K, and relaxed it. r²SCAN at 500 eV (PAW, Γ point, dipole correction) then relaxed it for up to 12 steps, towards 0.12 eV/Å. Atoms tagged 0 stayed where the potentials put them, and those tagged 2 moved as one body. The undoped stacks' and crystalline oxides' values were calculated beforehand in the DFT code, with the same PAW files. A threshold shift is the vacuum step of a blank, which is the same stack with a layer of HfO₂, less this stack's.", "check_against_measurements": "This method missed its check: for six elements, differences between mean shifts were 0.32 V off, where 0.25 was allowed and predicting no change gives 0.44. That supports a large change's direction, and not its size. The other quantities are unchecked. Measured with Sc alone, in other stacks: −0.05 V for a whole film of its oxide, with fixed charge taken out (Adachi et al., ECS Transactions 11(4), 157, 2007).", "limits": "There is no silicon channel, gate metal or fixed charge, and the layer was put at the interface by hand. The potentials have no explicit long-range electrostatics. PET-MAD's energies favour large dipoles more than r²SCAN's do, so it probably exaggerates differences between layers. The slab's free faces can set its gap. The melt's height is fixed by an assumed volume for each oxide, which the added thickness mostly repeats.", "note": "This is one small glass. Its step scatters from glass to glass by 0.6 to 1.2 V, depending on the layer, so only the mean of many is a prediction. A state's shares are as the DFT code divides it among the atoms, and another division would give other shares.", "zero_of_the_shifts": "The blank only adds HfO₂ to HfO₂, which should shift nothing, yet its vacuum step lies 0.26 ± 0.05 V from that of the stack with no layer, for an unknown cause. So the zero of these shifts is unsure by about that much, and those from the blank were mostly more negative than the measured ones.", "threshold_shift_of_all_cells_V": {"mean": -0.277, "standard_error": 0.072, "cells": 128, "mean_from_the_stack_with_no_layer": -0.012}, "r2SCAN": {"vacuum_step_hafnia_less_silica_eV": -1.179, "slab_gap_eV": 3.828, "highest_filled_state_shares": {"O": 0.95, "Si": 0.04, "Hf": 0.0, "Mg": 0.02, "Sc": 0.0}, "lowest_empty_state_shares": {"O": 0.51, "Si": 0.24, "Hf": 0.02, "Mg": 0.03, "Sc": 0.2}, "threshold_shift_V": -1.207, "largest_force_left_eV_per_angstrom": 0.073, "dopants": {"Mg": {"effective_coordination_number": 3.55, "oxygen_bond_angstrom": 1.955, "share_of_its_oxygens_on_Si": 0.79, "share_of_its_oxygens_on_Hf": 0.36}, "Sc": {"effective_coordination_number": 4.8, "oxygen_bond_angstrom": 2.073, "share_of_its_oxygens_on_Si": 0.5, "share_of_its_oxygens_on_Hf": 0.6}}, "Si_O_Si_bridges": 39, "oxygens_on_one_Si": 18, "O_O_bonds": 0}, "structure_from_the_learned_potentials": {"cell_angstrom": [10.5, 10.5, 29.0], "elements": "O Si Si Si O O O Si O O O Si Si O Si O Si Si Si O Si O O Si O O O Si Si O O O O O Si O O Si O O Si O O O O Si O O Si O O O O Si O Si O O O Si Si O O Si O O O O O O O O Hf O O Hf O O O O Hf O O Hf Hf O Hf O O O Hf O Hf O O O O O Hf O Hf O O O Hf O O Hf O O Hf Hf O O Hf O O O O Hf Hf O O O O Hf O Hf O O Hf O O O Hf O O O Hf O Hf O O Hf Mg O O Sc Mg Sc O O O O Mg Sc Mg O O O O Sc", "tags": "111000111110010001101110010110011100010110000011001010110000011100100001212122111212211222111112212121112212111121222211221111222212112222221121111111111111111111", "positions_angstrom": [[6.164, 4.085, 11.858], [5.163, 5.107, 11.188], [6.262, 7.452, 9.45], [1.159, 3.825, 6.255], [6.919, 7.622, 6.271], [6.469, 1.469, 6.492], [10.101, 3.974, 10.055], [9.693, 2.904, 11.198], [8.671, 9.983, 14.625], [1.534, 10.125, 13.76], [7.007, 8.212, 13.513], [8.874, 3.632, 6.581], [10.361, 4.846, 8.756], [7.817, 5.812, 13.486], [3.841, 4.795, 6.059], [1.033, 4.197, 7.842], [7.846, 0.888, 7.17], [7.618, 0.653, 10.331], [4.58, 9.973, 10.301], [4.77, 3.497, 5.66], [8.735, 4.515, 13.681], [8.64, 10.04, 10.915], [2.919, 8.056, 12.657], [8.081, 8.376, 7.155], [1.217, 0.791, 8.492], [9.5, 3.988, 12.388], [1.856, 8.238, 7.673], [7.167, 9.449, 14.546], [9.913, 8.977, 10.711], [8.982, 2.022, 6.874], [10.392, 9.069, 9.125], [6.344, 6.314, 10.66], [5.372, 8.552, 10.251], [2.216, 6.258, 14.416], [2.26, 1.358, 7.389], [3.602, 4.779, 7.658], [3.718, 9.927, 8.882], [3.393, 10.393, 16.599], [2.317, 4.683, 5.467], [8.115, 2.084, 11.052], [5.327, 1.29, 14.876], [7.567, 8.204, 8.714], [1.594, 2.268, 6.24], [10.159, 4.002, 5.629], [4.715, 6.122, 5.737], [6.066, 3.047, 6.543], [4.098, 5.818, 12.195], [2.431, 0.85, 17.501], [0.318, 7.854, 8.148], [0.245, 6.421, 8.922], [3.356, 10.267, 11.412], [8.157, 9.908, 6.614], [3.932, 0.532, 15.244], [4.162, 3.597, 8.601], [0.266, 1.793, 11.375], [3.438, 6.7, 13.423], [7.372, 3.883, 6.019], [3.384, 2.216, 8.202], [7.768, 0.681, 8.755], [3.17, 9.232, 7.506], [5.41, 7.195, 6.747], [4.27, 4.278, 10.08], [9.43, 7.62, 11.339], [2.162, 9.47, 12.458], [5.585, 6.609, 8.262], [2.811, 0.039, 6.613], [5.933, 0.502, 10.634], [9.612, 7.793, 7.028], [8.996, 4.578, 7.903], [4.389, 8.449, 6.815], [5.712, 3.369, 8.115], [4.608, 6.873, 14.56], [4.296, 10.461, 23.105], [4.72, 6.994, 17.57], [5.769, 10.462, 21.72], [3.209, 0.043, 19.448], [3.004, 8.718, 23.477], [8.289, 6.96, 21.525], [0.201, 8.228, 15.747], [7.208, 8.701, 19.896], [0.535, 1.848, 17.737], [8.292, 3.461, 21.526], [9.99, 6.726, 17.839], [4.296, 3.461, 23.107], [6.88, 5.214, 22.011], [4.508, 8.722, 19.531], [0.686, 5.174, 18.402], [5.764, 6.962, 21.717], [0.197, 1.711, 23.528], [0.197, 8.712, 23.53], [5.943, 1.711, 18.189], [2.048, 6.659, 17.709], [8.581, 3.482, 19.505], [9.929, 1.906, 16.032], [1.963, 5.25, 19.93], [3.043, 10.462, 21.519], [5.444, 8.71, 23.533], [4.671, 10.394, 17.658], [9.548, 3.461, 23.108], [9.8, 3.778, 17.72], [1.63, 5.216, 22.006], [1.887, 1.627, 19.872], [6.236, 1.787, 16.117], [9.683, 4.817, 14.983], [1.634, 1.713, 22.004], [0.512, 6.965, 21.715], [1.863, 3.521, 17.934], [6.884, 1.711, 22.013], [7.374, 3.21, 17.916], [7.192, 1.738, 19.923], [6.052, 8.662, 18.104], [8.59, 6.936, 19.413], [5.768, 3.462, 21.72], [7.211, 5.126, 19.8], [1.633, 8.714, 22.003], [0.517, 10.463, 21.714], [0.195, 5.213, 23.53], [5.442, 5.213, 23.533], [7.222, 7.009, 17.992], [3.372, 3.461, 19.357], [9.546, 6.962, 23.107], [8.294, 10.455, 21.527], [4.432, 5.273, 19.547], [0.062, 10.325, 17.38], [2.698, 8.957, 16.566], [8.586, 10.418, 19.448], [3.041, 3.464, 21.523], [9.551, 10.459, 23.106], [8.255, 5.214, 23.481], [8.257, 1.714, 23.482], [0.666, 8.426, 17.752], [3.001, 5.218, 23.476], [7.226, 10.446, 18.023], [6.267, 0.234, 14.007], [6.882, 8.712, 22.01], [3.037, 6.971, 21.521], [0.516, 3.464, 21.715], [3.005, 1.715, 23.476], [4.293, 6.964, 23.106], [5.445, 1.711, 23.533], [3.414, 6.986, 19.327], [1.926, 8.771, 19.56], [8.255, 8.711, 23.483], [8.383, 3.39, 16.167], [1.368, 0.703, 10.316], [9.69, 1.667, 19.261], [0.904, 9.481, 11.338], [5.984, 5.195, 18.061], [7.778, 7.144, 12.117], [10.469, 10.189, 15.208], [4.464, 1.633, 19.639], [6.559, 8.701, 15.91], [7.866, 3.185, 14.145], [7.014, 5.056, 16.131], [0.362, 6.465, 14.979], [6.576, 2.459, 12.709], [3.31, 7.1, 16.139], [9.697, 8.73, 19.304], [4.805, 3.425, 17.907], [5.01, 2.418, 13.793], [9.756, 5.182, 19.856], [6.571, 6.714, 15.028]]}, "structure_after_r2SCAN": {"cell_angstrom": [10.5, 10.5, 29.0], "elements": "O Si Si Si O O O Si O O O Si Si O Si O Si Si Si O Si O O Si O O O Si Si O O O O O Si O O Si O O Si O O O O Si O O Si O O O O Si O Si O O O Si Si O O Si O O O O O O O O Hf O O Hf O O O O Hf O O Hf Hf O Hf O O O Hf O Hf O O O O O Hf O Hf O O O Hf O O Hf O O Hf Hf O O Hf O O O O Hf Hf O O O O Hf O Hf O O Hf O O O Hf O O O Hf O Hf O O Hf Mg O O Sc Mg Sc O O O O Mg Sc Mg O O O O Sc", "tags": "111000111110010001101110010110011100010110000011001010110000011100100001212122111212211222111112212121112212111121222211221111222212112222221121111111111111111111", "positions_angstrom": [[6.196, 4.147, 11.971], [5.195, 5.073, 11.162], [6.289, 7.422, 9.449], [1.159, 3.825, 6.255], [6.919, 7.622, 6.271], [6.469, 1.469, 6.492], [10.122, 3.914, 10.02], [9.822, 2.772, 11.126], [8.894, 9.374, 14.401], [1.62, 9.988, 13.786], [7.02, 7.73, 13.368], [8.874, 3.632, 6.581], [10.361, 4.846, 8.756], [8.194, 5.528, 13.56], [3.841, 4.795, 6.059], [1.033, 4.197, 7.842], [7.846, 0.888, 7.17], [7.658, 0.579, 10.325], [4.602, 9.915, 10.302], [4.77, 3.497, 5.66], [9.028, 4.178, 13.71], [8.661, 9.965, 10.918], [2.982, 7.929, 12.744], [8.081, 8.376, 7.155], [1.217, 0.791, 8.492], [9.794, 3.797, 12.374], [1.856, 8.238, 7.673], [7.356, 8.938, 14.375], [9.914, 8.883, 10.711], [8.982, 2.022, 6.874], [10.392, 9.069, 9.125], [6.387, 6.234, 10.611], [5.368, 8.492, 10.238], [2.32, 5.96, 14.379], [2.26, 1.358, 7.389], [3.602, 4.779, 7.658], [3.718, 9.927, 8.882], [3.721, 9.875, 16.472], [2.317, 4.683, 5.467], [8.193, 2.022, 11.016], [5.682, 0.835, 14.775], [7.567, 8.204, 8.714], [1.594, 2.268, 6.24], [10.159, 4.002, 5.629], [4.715, 6.122, 5.737], [6.066, 3.047, 6.543], [4.044, 5.751, 12.055], [2.701, 0.27, 17.363], [0.318, 7.854, 8.148], [0.245, 6.421, 8.922], [3.361, 10.135, 11.408], [8.157, 9.908, 6.614], [4.289, 0.086, 15.168], [4.162, 3.597, 8.601], [0.35, 1.62, 11.244], [3.494, 6.51, 13.398], [7.372, 3.883, 6.019], [3.384, 2.216, 8.202], [7.768, 0.681, 8.755], [3.17, 9.232, 7.506], [5.41, 7.195, 6.747], [4.328, 4.184, 10.096], [9.414, 7.488, 11.211], [2.208, 9.314, 12.479], [5.585, 6.609, 8.262], [2.811, 0.039, 6.613], [5.967, 0.44, 10.637], [9.612, 7.793, 7.028], [8.996, 4.578, 7.903], [4.389, 8.449, 6.815], [5.712, 3.369, 8.115], [4.751, 6.501, 14.452], [4.747, 9.881, 22.959], [5.086, 6.424, 17.405], [6.219, 9.882, 21.574], [3.6, -0.539, 19.312], [3.454, 8.139, 23.331], [8.739, 6.38, 21.38], [0.462, 7.884, 15.749], [7.632, 8.123, 19.728], [0.857, 1.317, 17.688], [8.743, 2.881, 21.381], [10.367, 6.144, 17.615], [4.747, 2.882, 22.962], [7.331, 4.634, 21.866], [4.911, 8.143, 19.383], [1.056, 4.604, 18.27], [6.214, 6.383, 21.572], [0.648, 1.131, 23.382], [0.648, 8.133, 23.384], [6.329, 1.132, 18.092], [2.395, 6.133, 17.621], [8.953, 2.934, 19.371], [10.143, 1.279, 15.965], [2.367, 4.671, 19.777], [3.494, 9.883, 21.373], [5.895, 8.13, 23.387], [5.011, 9.863, 17.53], [9.999, 2.881, 22.962], [10.144, 3.193, 17.59], [2.081, 4.636, 21.86], [2.298, 1.071, 19.725], [6.687, 1.292, 15.978], [9.952, 4.301, 15.038], [2.084, 1.134, 21.859], [0.963, 6.385, 21.569], [2.21, 2.948, 17.814], [7.334, 1.132, 21.867], [7.686, 2.714, 17.814], [7.598, 1.166, 19.764], [6.44, 8.105, 17.967], [8.943, 6.343, 19.252], [6.219, 2.883, 21.575], [7.602, 4.589, 19.662], [2.083, 8.134, 21.857], [0.968, 9.883, 21.568], [0.646, 4.633, 23.384], [5.892, 4.633, 23.388], [7.596, 6.452, 17.796], [3.741, 2.868, 19.217], [9.997, 6.382, 22.962], [8.745, 9.876, 21.381], [4.822, 4.691, 19.385], [0.208, 9.818, 17.558], [3.038, 8.434, 16.458], [9.064, 9.834, 19.245], [3.492, 2.884, 21.378], [10.002, 9.88, 22.961], [8.705, 4.634, 23.335], [8.708, 1.134, 23.336], [1.006, 7.908, 17.702], [3.452, 4.638, 23.331], [7.62, 9.884, 17.882], [6.52, -0.237, 13.875], [7.332, 8.132, 21.865], [3.487, 6.392, 21.376], [0.966, 2.884, 21.569], [3.455, 1.135, 23.33], [4.744, 6.384, 22.96], [5.896, 1.132, 23.388], [3.813, 6.404, 19.196], [2.333, 8.217, 19.464], [8.705, 8.132, 23.338], [8.63, 2.787, 16.044], [1.46, 0.472, 10.273], [10.089, 1.172, 19.253], [0.928, 9.295, 11.375], [6.334, 4.606, 17.907], [7.931, 6.71, 12.054], [10.586, 9.796, 15.18], [4.863, 1.047, 19.525], [6.827, 8.211, 15.787], [8.12, 2.827, 13.995], [7.203, 4.497, 15.972], [0.503, 6.053, 15.14], [6.689, 2.428, 12.595], [3.59, 6.586, 16.069], [10.11, 8.06, 19.263], [5.142, 2.808, 17.762], [5.288, 2.03, 13.789], [10.154, 4.628, 19.71], [6.719, 6.238, 14.974]]}, "run_times": ["melt and quench of 2 cells with the learned potential PET-MAD, 64 runs (162 atoms): 2,001 to 4,975 s each on 4 vCPUs (AMD EPYC, Intel Xeon).", "r²SCAN relaxation, 128 runs (162 atoms): 108 to 693 s each on 16 vCPUs (AMD EPYC, Intel Xeon).", "HSE06 single point, 4 runs (162 atoms): 415 to 692 s each on 16 vCPUs (AMD EPYC)."]}